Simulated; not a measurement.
{"formula": "C14H16CdCl4N2", "space_group": "P2_1/c", "property": "effective masses", "method": {"name": "r²SCAN+rVV10 without spin–orbit coupling or phonons, as the bare bands' conductivity masses, averaged over each edge's carriers at 300 K", "program": "The DFT code and BoltzTraP2 26.3.1"}, "notes": ["The layers lie in the bc plane.", "A carrier's mass is the harmonic mean over directions.", "The distance to the next band is the least at one k-point, among the states within 0.1 eV of the edge.", "A density-of-states mass gives the effective density of states at 300 K, and can lie under the conductivity mass where a band isn't parabolic.", "Spin–orbit coupling splits a degenerate valence top, and can make the holes' density-of-states mass lighter.", "Values are capped at 50 mₑ. A heavier mass is only rough, and the interpolation's noise can make it far too light.", "Coordinates of k are in the reciprocal axes of the conventional cell.", "The remaining notes are on the crystal's structure and ground state.", "The gap in r²SCAN+rVV10 is typically 20 to 30% too narrow, by our tests."], "caution": "Some of these results are doubtful; see the notes after them.", "values": {"electron_mass_mₑ": 5.2, "electron_masses_by_direction_mₑ": {"along c": 3.2, "along b": 3.8, "normal to the bc plane": "over 50"}, "electron_mass_within_layers_mₑ": 3.4, "electron_density_of_states_mass_mₑ": 4.0, "effective_density_of_conduction_states_at_300_K_per_cm3": 2e+20, "conduction_bottom_at": "zone-boundary point k = (0.5, 0, 0)", "distance_to_the_next_conduction_band_eV": 0.16, "hole_mass_mₑ": "over 50", "hole_masses_by_direction_mₑ": {"along c": 28, "along b": "over 50", "normal to the bc plane": "over 50"}, "hole_mass_within_layers_mₑ": "over 50", "hole_density_of_states_mass_mₑ": 21, "effective_density_of_valence_states_at_300_K_per_cm3": 2.4e+21, "valence_top_at": "zone-boundary point k = (0, 0.5, 0.5)", "distance_to_the_next_valence_band_eV": 0.0}, "structure": {"cell": {"a": 17.104, "b": 7.272, "c": 7.138, "beta": 98.02}, "sites": [["N", "4e", 0.1496, 0.0313, 0.596], ["H", "4e", 0.1108, 0.5546, 0.0127], ["H", "4e", 0.1339, 0.167, 0.5618], ["H", "4e", 0.1418, 0.0168, 0.7376], ["H", "4e", 0.2049, 0.7066, 0.862], ["H", "4e", 0.273, 0.212, 0.7747], ["H", "4e", 0.3439, 0.7385, 0.8069], ["H", "4e", 0.4111, 0.1829, 0.7218], ["H", "4e", 0.4754, 0.6584, 0.8627], ["Cd", "2a", 0, 0, 0], ["C", "4e", 0.2317, 0.004, 0.5703], ["C", "4e", 0.2507, 0.6236, 0.9403], ["C", "4e", 0.2892, 0.1135, 0.673], ["C", "4e", 0.3288, 0.64, 0.9101], ["C", "4e", 0.3669, 0.0964, 0.6416], ["C", "4e", 0.3882, 0.5295, 0.0078], ["C", "4e", 0.4684, 0.5503, 0.9644], ["Cl", "4e", 0.0207, 0.693, 0.8158], ["Cl", "4e", 0.1506, 0.0459, 0.0345]], "relaxed_in": "r²SCAN+rVV10", "starting_structure": "a measured one from the Crystallography Open Database"}, "ground_state": {"method": "r²SCAN+rVV10", "program": "dft", "energy_above_hull_meV_per_atom": 145, "magnetic_order": "none"}, "notes_on_the_results": {"notes": ["Electrons, whose edge lies at the zone-boundary point k = (0.5, 0, 0): 3.17 mₑ along c, 3.75 along b and over 2300 normal to the bc plane, with a harmonic mean of 5.15. Within the layers the mass runs from 3.17 mₑ along c to 3.75 along b, with a harmonic mean of 3.44. Their density-of-states mass, with all bands and valleys, is 3.98 mₑ. At the edge's own wavevector, the next band lies 0.35 eV higher. Among the states within 0.1 eV of the edge, that vertical distance falls to about 0.16 eV.", "Holes, whose edge lies at the zone-boundary point k = (0, 0.5, 0.5): 27.7 mₑ along c, 260 along b and 1100 normal to the bc plane, with a harmonic mean of 73. Within the layers the mass runs from 27.7 mₑ along c to 260 along b, with a harmonic mean of 50, or 35.7 with the heavier counted as 50. Their density-of-states mass, with all bands and valleys, is 20.6 mₑ. Two bands meet at the edge, to within 5 meV."], "on_the_method": {"known_error": "We have no test on bands as narrow as its electrons' and holes', whose masses depend strongly on the functional, and whose real carriers often hop as small polarons."}}, "run_times": {"this_property": ["r²SCAN+rVV10 single point with band energies, 6 runs (74 atoms, 12 k-points): from 10 s (bands at 1 k-point) to 90 s (bands at 320 k-points) on 16 vCPUs (AMD EPYC), summing to 5.5 min.", "BoltzTraP2, band interpolation and Boltzmann transport (74 atoms, 4 bands, 206 irreducible k-points): 3 s on 4 vCPUs (AMD EPYC).", "Together these used 87 vCPU-minutes."]}}